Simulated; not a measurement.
{"formula": "Fe3Pt", "space_group": "Cmcm", "property": "Bader charges", "method": {"name": "r²SCAN, with Bader's analysis of the density", "program": "our DFT code", "known_error": "In our tests on over 100 crystals, our DFT code's and VASP's mean charges of an element differed by 0.01 e in the median, and by about 0.3 e at most, in perchlorates, where our DFT code's match a calculation with all the electrons."}, "notes": ["A Bader charge is not an oxidation state: in a salt it's usually smaller, and in an alloy it also counts how the atoms share the space.", "Our own script averages the atoms' charges, and gives any maximum of the density on a bond between two like atoms of a non-metal or metalloid to those atoms.", "Electrons between the atoms, as in an electride, count as an atom's unless the density has a maximum there.", "The values leave out spin–orbit coupling.", "The remaining notes are on the crystal's structure and ground state.", "r²SCAN puts the magnetic metals Cr, Fe and Co too low in energy beside many of their compounds, so one that has been made can seem unstable, most of all where that element is among its competing phases.", "r²SCAN can give a metal moments that are too large, or that the real one lacks, and can choose the wrong order."], "caution": "The crystal's structure or ground state is in some doubt; see the notes after the results.", "values": {"mean_charges_e": {"Fe": 0.36, "Pt": -1.07}, "mean_basin_volumes_Å3": {"Fe": 11.2, "Pt": 18.4}}, "structure": {"cell": {"a": 8.234, "b": 6.097, "c": 4.149}, "sites": [["Fe", "4c", 0, 0.1158, 0.25], ["Fe", "8g", 0.2436, 0.3813, 0.25], ["Pt", "4c", 0, 0.651, 0.25]], "relaxed_in": "r²SCAN", "starting_structure": "a calculated one from the Alexandria database"}, "ground_state": {"method": "r²SCAN", "program": "our DFT code", "energy_above_hull_meV_per_atom": 41, "magnetic_order": "ferromagnetic"}, "notes_on_the_results": {"notes": ["The remaining notes are on the crystal's structure and ground state.", "The crystal lies 41 meV per atom above another structure of this formula, one from Alexandria in space group Pm-3n."]}, "run_times": {"this_property": ["Our DFT code, r²SCAN single point with Bader charges (8 atoms, 768 k-points, spin-polarised): 23 s on 16 vCPUs (AMD EPYC)."]}}